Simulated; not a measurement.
{"reaction": "NiCl2(PH3) → NiCl2 + PH3", "what": "Loss of PH3 from dichloro(phosphine)nickel as a neutral molecule, in the gas", "ligands": {"PH3": "phosphine"}, "about": "Each species is calculated as one uncharged molecule in vacuum, in its lowest form found, whatever its form in a real solid, liquid or vapour. Molecules are chosen to fill series, and some have never been made.", "series": ["Loss of PH3 from MCl2(PH3) as a neutral molecule, in the gas", "Loss of L from NiCl2L as a neutral molecule, in the gas"], "method": {"program": "The DFT code, in Gaussian basis sets, with all electrons and scalar relativity (X2C).", "structures": "Shapes, conformers and spins were searched with the learned potential OrbMol-v2. The lowest few of each spin were then relaxed in PBE0-D3(BJ), which also gave the harmonic vibrations. That used x2c-TZVPPall on C and H, and the energies' basis on other atoms.", "energies": "Single points on those structures, each with a search for lower electronic states, in x2c-TZVPPall (quadruple zeta from K on) with added diffuse functions, and with no counterpoise correction. Open shells are unrestricted, and so is a singlet where that lowers it. Each species has the spin that is lowest in ωB97M-V, which is the main method. ωB97M(2) is a double hybrid. Its second-order term can fail badly for a partly filled d shell, above all in the first row.", "CCSD(T)": "On restricted Hartree–Fock orbitals, in x2c-TZVPPall, plus MP2's change on going to x2c-QZVPPall with added diffuse functions. Hf to Hg instead have cc-pwCVTZ-PP and cc-pwCVQZ-PP, with core potentials. The valence is correlated, with any shells just under it, and the rest is frozen. It isn't extrapolated to a complete basis. Where CCSD(T)'s reference wasn't Hartree–Fock's lowest determinant, both runs of MP2 kept that reference, by maximum overlap. ", "thermal_terms": "An ideal gas at 1 bar, of rigid rotors with PBE0-D3(BJ)'s unscaled harmonic vibrations. The entropy of modes under about 100 cm⁻¹ is damped by Grimme's formula. Only one conformer counts, so entropies and free energies of floppy molecules are rough. All the methods share these terms, and the spin–orbit shift.", "charges_and_bond_orders": "Intrinsic charges and spin populations come from the DFT code's own form of intrinsic atomic orbitals, and bond orders are Wiberg–Mayer indices in similar orbitals.", "spin_orbit_coupling": "Only degenerate radicals' first-order lowering is counted, from their PBE0 orbitals, or for a free atom from the DFT code's built-in PBE atom."}, "check_against_measurements": "On 25 measured binding enthalpies of neutral ligands (mostly CO on transition metals, and amines and ethers on group 13), ωB97M-V is off by a mean of 13 kJ/mol (12%), and misses the marks that were set beforehand. Its changes between like molecules are 52% off, and 23 of the 27 clear ones have the right sign. The other methods' mean errors are PBE0-D3(BJ) 14% (a miss), r²SCAN-D4 17% (a miss), ωB97M(2) 27% (a miss), CCSD(T) 9.9% on 18. CCSD(T)'s leaves out 2 cases with a free Cu atom or opposed spins, withheld by a rule made after this check showed that such values can be far off.", "check_of_the_search": "Of 139 random reactions that were searched again, with 2.5 times the effort and other random starts, 0 of 263 species and 2 of 32 saddles came out over 4 kJ/mol lower. The largest fall in a barrier was 41 kJ/mol (13%). The reaction enthalpies moved by a mean of 0.1 kJ/mol (0.04%). That leaves out 1 whose repeat hadn't ended.", "doubts": ["Some of these results are doubtful; see the notes after them."], "products_less_reactants": {"enthalpy_at_298_K_kJ_per_mol": {"ωB97M-V": 75.3, "PBE0-D3(BJ)": 84.3, "r²SCAN-D4": 87.5, "ωB97M(2)": 86.3, "CCSD(T)": 74.6}, "agreement": "The 5 values agree on its sign. They span 13 kJ/mol, or 17% of ωB97M-V's.", "its_parts_kJ_per_mol": {"ωB97M-V electronic energy": 81.5, "spin–orbit shift": -0.2, "PBE0-D3(BJ) zero-point energy": -7.4, "heating to 298 K": 1.4}, "PBE0-D3(BJ)_entropy_at_298_K_J_per_mol_K": 116, "ωB97M-V_Gibbs_energy_at_1_bar_kJ_per_mol": {"298 K": 41, "500 K": 16, "700 K": -8}, "D3(BJ)_dispersion's_part_of_PBE0's_value_kJ_per_mol": 10.2}, "the_broken_bond_in_PBE0-D3(BJ)": {"ligand": "PH3", "distances_Å": {"Ni–P": 2.315}, "bond_order": 0.44, "relaxed_force_constant_N_per_m": 87, "ligand's_intrinsic_charge_e": 0.2, "ligand's_Bader_charge_e": 0.24, "electronic_energy_to_part_the_unrelaxed_fragments_kJ_per_mol": 110, "their_relaxation_afterwards_kJ_per_mol": {"the rest": -12, "the ligand": -8}}, "ceilings_on_the_rate": {"method": "A rough ceiling, as no path was searched: the equilibrium constant, times the rate at which the two products would rejoin if every collision of hard spheres 5 Å across did so, and at most kT/h. A barrier to rejoining, a change of spin or the need to line up makes the real rate lower, perhaps by powers of ten. It's the forward rate alone, in the high-pressure limit, so a small molecule at a reactor's pressure can be far slower, and a surface far faster. The rates aren't checked against measurements, and an error of 10 kJ/mol changes one 8-fold at 300 °C. The methods share their entropies, whose error can be tenfold too, and isn't in the spread.", "200 °C": {"log10_of_the_rate_per_s": {"ωB97M-V": 7.7, "PBE0-D3(BJ)": 6.7, "r²SCAN-D4": 6.4, "ωB97M(2)": 6.5, "CCSD(T)": 7.8}, "spread_across_methods_in_powers_of_ten": 1.4, "in_ωB97M-V": {"set_by": "the products' parting", "ΔH_kJ_per_mol": 74, "log10_of_the_prefactor_of_exp(−ΔH/RT)_per_s": 15.9}}, "300 °C": {"log10_of_the_rate_per_s": {"ωB97M-V": 9.2, "PBE0-D3(BJ)": 8.3, "r²SCAN-D4": 8.1, "ωB97M(2)": 8.2, "CCSD(T)": 9.2}, "spread_across_methods_in_powers_of_ten": 1.2, "in_ωB97M-V": {"set_by": "the products' parting", "ΔH_kJ_per_mol": 72, "log10_of_the_prefactor_of_exp(−ΔH/RT)_per_s": 15.8}}, "400 °C": {"log10_of_the_rate_per_s": {"ωB97M-V": 10.2, "PBE0-D3(BJ)": 9.5, "r²SCAN-D4": 9.2, "ωB97M(2)": 9.3, "CCSD(T)": 10.2}, "spread_across_methods_in_powers_of_ten": 1.0, "in_ωB97M-V": {"set_by": "the products' parting", "ΔH_kJ_per_mol": 71, "log10_of_the_prefactor_of_exp(−ΔH/RT)_per_s": 15.7}}}, "species": [{"species": "NiCl2(PH3)", "name": "dichloro(phosphine)nickel", "formula": "H3Cl2NiP", "spin": "triplet", "⟨S²⟩_in_ωB97M-V": 2.008, "spins_tried": ["singlet", "triplet"], "electronic_energies_of_other_low_spins_over_this_one_kJ_per_mol": {"broken-symmetry singlet (a mixture of spins, with ⟨S²⟩ = 0.56 in ωB97M-V)": {"ωB97M-V": 32.3, "PBE0-D3(BJ)": 28.1, "r²SCAN-D4": 16.9, "ωB97M(2)": -11.2}}, "starts_relaxed": {"by the learned potential": 82, "by DFT, until clearly higher": 12}, "in_PBE0-D3(BJ)": {"bonds_to_the_centre": [{"ligand": "Cl", "count": 2, "distances_Å": {"Ni–Cl": 2.12}, "bond_order": 0.56, "relaxed_force_constant_N_per_m": 202, "ligand's_intrinsic_charge_e": -0.63}, {"ligand": "PH3", "count": 1, "distances_Å": {"Ni–P": 2.315}, "bond_order": 0.44, "relaxed_force_constant_N_per_m": 87, "ligand's_intrinsic_charge_e": 0.2}], "angles_degrees": {"Cl–Ni–Cl": [157], "Cl–Ni–P": [99, 105]}, "centre's_charge_e": {"intrinsic": 1.06, "Bader": 0.96}, "centre's_intrinsic_spin_population": 1.6, "dipole_moment_D": 4.97, "highest_filled_level_eV": -7.75, "orbital_gap_eV": 4.24, "zero_point_energy_kJ_per_mol": 76.5, "entropy_at_298_K_J_per_mol_K": 378, "strongest_harmonic_infrared_bands_[cm⁻¹,km/mol]": [[110, 14], [459, 110], [981, 75], [1114, 10], [2475, 12]], "atoms_Å": "Ni 0.000 0.000 0.000; Cl -0.617 -0.746 1.886; Cl -0.161 0.435 -2.061; P 2.126 0.705 0.584; H 2.949 1.359 -0.351; H 2.227 1.598 1.667; H 3.012 -0.291 1.032"}}, {"species": "NiCl2", "name": "nickel dichloride", "formula": "Cl2Ni", "spin": "triplet", "⟨S²⟩_in_ωB97M-V": 2.007, "spins_tried": ["singlet", "triplet"], "electronic_energies_of_other_low_spins_over_this_one_kJ_per_mol": {"broken-symmetry singlet (a mixture of spins, with ⟨S²⟩ = 1.00 in ωB97M-V)": {"ωB97M-V": 66.2, "PBE0-D3(BJ)": 56.2, "r²SCAN-D4": 55.9, "ωB97M(2)": 49.9}}, "starts_relaxed": {"by the learned potential": 14, "by DFT, until clearly higher": 7}, "in_PBE0-D3(BJ)": {"bonds_to_the_centre": [{"ligand": "Cl", "count": 2, "distances_Å": {"Ni–Cl": 2.054}, "bond_order": 0.73, "relaxed_force_constant_N_per_m": 266, "ligand's_intrinsic_charge_e": -0.55}], "angles_degrees": {"Cl–Ni–Cl": [180]}, "centre's_charge_e": {"intrinsic": 1.11, "Bader": 1.05}, "centre's_intrinsic_spin_population": 1.67, "dipole_moment_D": 0.0, "highest_filled_level_eV": -9.29, "orbital_gap_eV": 4.77, "zero_point_energy_kJ_per_mol": 6.3, "entropy_at_298_K_J_per_mol_K": 284, "strongest_harmonic_infrared_bands_[cm⁻¹,km/mol]": [[526, 133]], "atoms_Å": "Ni 0.000 0.000 0.000; Cl -1.714 0.454 1.037; Cl 1.713 -0.454 -1.037"}}, {"species": "PH3", "name": "phosphine", "formula": "H3P", "smiles": "P", "spin": "singlet"}], "notes_on_the_results": {"doubts": ["The methods disagree on the spin of NiCl2(PH3): the broken-symmetry singlet (a mixture of spins, with ⟨S²⟩ = 0.56 in ωB97M-V) is lower in ωB97M(2). Every value is for the triplet.", "The DFT code warned of NiCl2 in CCSD(T) (reference not lowest), so that method's value is less sure."]}, "run_times": ["search over shapes, conformers and spins, with the learned potential OrbMol-v2, 3 runs (3 to 7 atoms): 8 to 137 s each on 4 vCPUs (AMD EPYC).", "PBE0-D3(BJ) relaxations and vibrations, in the DFT code, 3 runs (3 to 7 atoms): 8 to 2,538 s each on 4 vCPUs (AMD EPYC).", "single points in four functionals, with PBE0's charges and bond orders, in the DFT code, 5 runs (3 to 7 atoms): 8 to 270 s each on 4 vCPUs (AMD EPYC).", "CCSD(T) in a triple-zeta basis, and MP2 in a quadruple-zeta one, in the DFT code (7 atoms): 662 s on 8 vCPUs (AMD EPYC).", "CCSD(T) in a triple-zeta basis, and MP2 in a quadruple-zeta one, in the DFT code, 3 runs (3 to 4 atoms): 4 to 153 s each on 4 vCPUs (AMD EPYC, Intel Xeon).", "PBE0-D3(BJ) single points of the two unrelaxed fragments, in the DFT code (3 atoms): 17 s on 4 vCPUs (AMD EPYC)."]}